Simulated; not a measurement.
{"formula": "K2TiO3", "space_group": "Cmcm", "property": "point defect", "of": {"defect": "O vacancy", "site": ["O", "8e", 0.3737, 0, 0]}, "method": {"name": "DD-RSH-CAM supercell at one k-point, with the atoms held where r²SCAN left them after a search in PBEsol, and corrected for its size", "program": "Our DFT code for the hybrid's energies, with VASP 6.6.1 for the search and the defect's orbitals, our DFT code for the band gap and the permittivities, and pydefect 0.10.1 for the correction", "known_error": "Seven anion vacancies' levels were 0.2 eV from measured ones on average. Those checks against measurement, and any on this hybrid's levels in the notes, took its energies from VASP, and weren't repeated with our DFT code's, which are used here."}, "notes": ["The remaining notes are on the crystal's structure and ground state.", "In a wide-gap oxide of Ti, V, Nb, Ta, Mo or W, the gap in r²SCAN is typically 0 to 15% below the measured edge of absorption, by our tests."], "caution": "Some of these results are doubtful; see the notes after them.", "structure": {"cell": {"a": 10.029, "b": 6.955, "c": 5.446}, "sites": [["K", "8g", 0.1624, 0.1482, 0.25], ["Ti", "4c", 0, 0.5852, 0.25], ["O", "4c", 0, 0.8379, 0.25], ["O", "8e", 0.3737, 0, 0]], "relaxed_in": "r²SCAN", "starting_structure": "a calculated one from the Materials Project"}, "values": {"host_band_gap_eV": 7.45, "stable_charges": [2, 1, 0], "further_charges_may_be_stable": true, "transition_levels": [{"charges": "+2/+1", "above_valence_band_eV": 4.53, "below_conduction_band_eV": 2.92}, {"charges": "+1/0", "above_valence_band_eV": 5.18, "below_conduction_band_eV": 2.27}]}, "ground_state": {"method": "r²SCAN", "program": "our DFT code", "energy_above_hull_meV_per_atom": 0, "magnetic_order": "none"}, "notes_on_the_results": {"notes": ["Charges from +2 to 0 were calculated, in a supercell of 72 atoms whose images lie 10.0 Å apart. There, at one mean-value k-point, away from Γ, VASP relaxed seven defect structures with PBEsol, and then, with r²SCAN, the best at each charge that the defect held. A relaxation stops, often at its first step in the second functional, once it is predicted to gain under 4 meV more in the first or 8 meV in the second, and that gain is counted. One that runs out of steps may have up to 50 meV left. The size correction (after Kumagai and Oba) uses a static permittivity of 7 to 24 by axis. Of two sites it is on the one that is lowest at a charge of +2, by 1.77 eV in PBEsol. Its other charges were started only there, and on another site its levels may differ.", "VASP then ran DD-RSH-CAM on three of the defect's structures and on the perfect cell, with the atoms held. Those are the states that were stable in r²SCAN or might become so, and the hybrid hasn't tested any other charge. The valence-band top is the perfect cell's highest level, moved by r²SCAN's step from its k-point to the true top, and the gap of 7.5 eV is DD-RSH-CAM's by our DFT code. DD-RSH-CAM's share of exact exchange falls from 100% at short range to 32% at long range, which is the inverse of the crystal's electronic permittivity, and is half way between at 0.3 Å. Where a band edge is made of d levels whose shell isn't full, DD-RSH-CAM's gap can be far too wide: by 1 to 3 eV in the monoxides from MnO to NiO (Liu et al., 2020, J. Phys.: Condens. Matter 32, 015502). In our tests it is 0.7 eV too wide in TiO₂, whose shell is empty, and in LiCoO₂, whose cobalt has no moment, it is 6.5 eV where HSE06 gives 4.2. Our DFT code then ran each of VASP's DD-RSH-CAM supercells again, with its own PAW files, starting from VASP's spins, and sought no other spin. The hybrid's energies and forces, the potentials for its size corrections and the perfect cell's levels are all our DFT code's. VASP's runs give only the shapes and heights of the defect's orbitals, which decide whether a state counts, and the atoms' shares of the spin.", "As the Fermi level rises through the gap, the defect's charge goes from +2 to +1, then 0. (+2/+1) lies 4.53 eV above the valence-band top and 2.92 eV below the conduction-band bottom. (+1/0) lies 5.18 eV above the valence-band top and 2.27 eV below the conduction-band bottom. No negative state was found to be stable in the gap.", "Counting from the valence-band top, the study from r²SCAN's energies, in HSE06's gap of 5.2 eV, has (+2/+1) at 2.82 eV; (+1/0) at 3.66 eV. That puts (+2/+1) 2.37 eV and (+1/0) 1.53 eV below HSE06's conduction-band bottom.", "At a charge of +2, its 2 nearest Ti (at first 1.95 Å away) move about 0.25 Å outwards. At a charge of +1, with one unpaired electron and 66% of the atoms' spin on two Ti, its 2 nearest Ti (at first 1.95 Å away) move about 0.1 Å outwards. At a charge of 0, its 2 nearest Ti (at first 1.95 Å away) move about 0.05 Å outwards.", "No run was made at a negative charge, since the search stops where PBEsol shows no level of the defect's own for more electrons, so such a state isn't ruled out."]}, "run_times": {"this_property": ["Our DFT code, r²SCAN DFPT permittivity and Born charges with their ground state (12 atoms, 75 k-points, further k-points of its own for the field's response): 9 s on 16 vCPUs (AMD EPYC).", "Our DFT code, RPA@r²SCAN dielectric matrix at one q-point with its ground state (12 atoms, 4 k-points, 792 empty bands, 150 eV screening cutoff): 13 s on 16 vCPUs (AMD EPYC).", "Our DFT code, DD-RSH-CAM single point (12 atoms, 36 k-points): 18 s on 16 vCPUs (AMD EPYC).", "Our DFT code, DD-RSH-CAM's screened stand-in single point with band energies (12 atoms, 36 k-points, bands at 2 k-points): 49 s on 16 vCPUs (Intel Xeon).", "Our DFT code, r²SCAN single point (12 atoms, 75 k-points): 8 s on 4 vCPUs (AMD EPYC).", "Our DFT code, HSE06 single point with band energies (12 atoms, 36 k-points, bands at 2 k-points): 36 s on 16 vCPUs (AMD EPYC).", "Our DFT code, r²SCAN single point with band energies (12 atoms, 90 k-points, bands at 4 k-points): 8 s on 4 vCPUs (AMD EPYC).", "Our DFT code, r²SCAN DFPT Γ-point phonons, permittivity and Born charges with their ground state (12 atoms, 75 k-points, further k-points of its own for the field's response): 27 s on 16 vCPUs (AMD EPYC).", "pydefect, finite-size charge corrections, 11 runs: 2 to 4 s each on 4 vCPUs, summing to 31 s.", "Our DFT code, DD-RSH-CAM single point of a supercell, 4 runs (1 k-point): from 3.9 min (71 atoms) to 23 min (71 atoms, spin-polarised) on 4 vCPUs (Intel Xeon), summing to 43 min.", "Its runs, timed or not, include those on the perfect crystal, and the semilocal search for the defect's structures."]}}